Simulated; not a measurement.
{"formula": "VCrIr6", "space_group": "P-6m2", "property": "electric field gradients and quadrupole couplings", "method": {"name": "r²SCAN", "program": "dft", "known_error": "These runs use the DFT code's usual PAW data, as the ground state did."}, "notes": ["The gradients are for atoms at rest. Vzz is the tensor's principal value of largest size. A coupling is the size of eQVzz/h, for the isotope's tabulated quadrupole moment Q (Stone, IAEA, INDC(NDS)-0833, 2021). A site's number counts its element's sites in the structure's order.", "Spin–orbit coupling is left out, which can move the gradients at and beside Ir. In our tests it moved some heavy elements' by next to nothing, and Bi's in Bi₂Se₃ by over half.", "The gradients are those of the magnetic state, whose order, uneven filling of the orbitals or slight distortion can give a site a gradient or an asymmetry that the structure's symmetry forbids. Where it makes a site's atoms differ, the largest is given. An NQR line leaves out the hyperfine field of that order, which would split it.", "The remaining notes are on the crystal's structure and ground state.", "r²SCAN puts the magnetic metals Cr, Fe and Co too low in energy beside many of their compounds, so one that has been made can seem unstable, most of all where that element is among its competing phases.", "r²SCAN can give a metal moments that are too large, or that the real one lacks, and can choose the wrong order."], "caution": "Some of these results are doubtful; see the notes after them.", "structure": {"cell": {"a": 5.422, "c": 4.314}, "sites": [["V", "1a", 0, 0, 0], ["Cr", "1d", "1/3", "2/3", 0.5], ["Ir", "3j", 0.4975, 0.5025, 0], ["Ir", "3k", 0.8339, 0.1661, 0.5]], "relaxed_in": "r²SCAN", "starting_structure": "a calculated one from the Open Quantum Materials Database"}, "values": {"sites": {"V": {"Vzz_1e21_V_per_m2": -1.51, "asymmetry": 0.0, "isotope": "51V", "quadrupole_coupling_size_MHz": 1.89, "highest_NQR_line_MHz": 0.406}, "Cr": {"Vzz_1e21_V_per_m2": -0.83, "asymmetry": 0.0, "isotope": "53Cr", "quadrupole_coupling_size_MHz": 2.99, "highest_NQR_line_MHz": 1.5}, "Ir1": {"Vzz_1e21_V_per_m2": -3.66, "asymmetry": 0.63, "Vzz_axis": "along c", "isotope": "191Ir", "quadrupole_coupling_size_MHz": 72.2, "highest_NQR_line_MHz": 38.4}, "Ir2": {"Vzz_1e21_V_per_m2": 5.22, "asymmetry": 0.99, "isotope": "191Ir", "quadrupole_coupling_size_MHz": 103, "highest_NQR_line_MHz": 59.2}}}, "ground_state": {"method": "r²SCAN", "program": "dft", "energy_above_hull_meV_per_atom": 25, "magnetic_order": "antiferromagnetic"}, "notes_on_the_results": {"notes": ["By Löwdin's projections in the DFT code, Ir1's d orbitals hold 7.87 electrons, and dxy + dx²−y² − (dxz + dyz)/2 − dz² is +0.01, with z along the axis of Vzz; Ir2's d orbitals hold 7.87 electrons, and dxy + dx²−y² − (dxz + dyz)/2 − dz² is −0.02, with z along the axis of Vzz. These counts move charge from anions to cations, so they compare only between sites with like neighbours, and to about 0.03 electron. A positive imbalance makes Vzz more positive, but uneven p orbitals, which aren't counted, often outweigh it.", "The gradient at Ir1 and Ir2 is less sure than the known error says.", "At V and Cr, a coarser mesh of k-points may change the gradient by up to a quarter, or by 0.04 × 10²¹ V/m² where it is small.", "Where the asymmetry is near 1, Vzz's sign and axis say little."]}, "run_times": {"this_property": ["r²SCAN single point with electric field gradients (16 atoms, 1,152 k-points, spin-polarised): 1.8 min on 16 vCPUs (Intel Xeon).", "r²SCAN single point with electric field gradients on a coarser k-mesh as a check (16 atoms, 486 k-points, spin-polarised): 7.8 min on 4 vCPUs (Intel Xeon).", "r²SCAN single point (16 atoms, 486 k-points, spin-polarised): 47 s on 16 vCPUs (AMD EPYC).", "Together these used 72 vCPU-minutes."]}}